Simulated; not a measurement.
{"title": "Cr dissolved in HfC", "series": ["Cr in conducting carbides, between the sites", "Cr in conducting carbides, on a metal's site", "Guests in HfC, between the sites", "Guests in HfC, on the Hf site"], "method": "Plane-wave PAW DFT in our DFT code, in a neutral periodic cell of the ideal crystal, of fixed size, at 0 K, with no zero-point energy or spin–orbit coupling. The learned potentials PET-MAD-S 1.6 and PET-OMat-S 1.0 proposed starting structures, and give none of the values. r²SCAN relaxed them with quicker settings: a 2×2×2 k-mesh, a smearing of 0.2 eV, coarser grids, larger cores for a host's late metals, and plane waves that fade out around 390 eV. r²SCAN's energies are single points at those structures, on a 5×5×5 mesh (interpolated from a coarser one) with that cutoff at 510 eV and a search for lower electronic and magnetic states, and are extrapolated from a smearing of 0.1 eV to none. PBEsol, RPBE and optB86b-vdW gave single points on the coarse mesh, with spin only where r²SCAN has moments and with those structures stretched to each one's own lattice, and take r²SCAN's correction for the mesh.", "definitions": "A solution energy is that of putting one guest atom in the crystal, and is positive where that costs energy. The guest comes from body-centred cubic Cr, begun antiferromagnetic, whose atoms' moments, in μB, are 2.5 in r²SCAN, 0.0 in PBEsol, 1.4 in RPBE and 0.8 in optB86b-vdW. A removed host atom goes to a reservoir at either of two limits. Each is where the host meets that pure element (hexagonal close-packed Hf; diamond) or, if that comes first, where the other element's vacancies cost nothing. Each method has its own limits, which are named as in r²SCAN. These are outer bounds, which ignore antisites, the host's other compounds and any that the guest would form. A relaxation volume is by how much the defect would swell a free crystal, from the cell's pressure. The strain energy is roughly what that swelling would take off the solution energy, and hasn't been taken off. A route's highest saddle includes the making of any vacancy, and so is its activation energy in equilibrium, along its easiest direction. Routes and sites that aren't listed aren't compared, and may be lower.", "known_errors": "These solution energies haven't been checked against measurements. Interstitials' barriers in compounds haven't been checked against measurements. In compounds, activation energies were on average 51% off the measured ones, and 9 of 10 were too high. That misses our mark for the values. In tests, a final mesh 1.6 times as dense moved 9 solution energies by 0.03 eV on average (0.9% of their size, and 0.06 eV at most). Cells of twice the size moved 15 solution energies by 0.05 eV on average (1.4% of their size, and 0.19 eV at most). VASP in our DFT code's place moved 9 solution energies by 0.01 eV on average (0.3% of their size, and 0.03 eV at most).", "doubts": ["Some of these results are doubtful; see the notes after them."], "host": {"name": "HfC", "structure": "rock salt", "space_group": "Fm-3m (225)", "r²SCAN lattice constants, Å": [4.641, 4.641, 4.641], "r²SCAN bulk modulus, GPa": 245, "supercell": "128 sites, at least 13.13 Å from their images", "formation energy, eV per atom": {"r²SCAN": -1.14, "PBEsol": -1.0, "RPBE": -0.97, "optB86b-vdW": -1.05}, "r²SCAN mean Bader charges, e": {"Hf": 2.07, "C": -2.07}, "r²SCAN chemical potentials, in eV from the pure elements'": {"Hf-rich (where C vacancies cost nothing)": {"Hf": -0.84, "C": -1.44}, "C-rich": {"Hf": -2.28, "C": 0.0}}}, "sites": {"on the Hf site": {"solution energy, eV": {"against pure Hf": {"r²SCAN": 3.45, "PBEsol": 3.52, "RPBE": 3.28, "optB86b-vdW": 3.47}, "Hf-rich (where C vacancies cost nothing)": {"r²SCAN": 2.61, "PBEsol": 2.73, "RPBE": 2.45, "optB86b-vdW": 2.79}, "C-rich": {"r²SCAN": 1.17, "PBEsol": 1.51, "RPBE": 1.33, "optB86b-vdW": 1.37}}, "agreement": "r²SCAN, PBEsol, RPBE and optB86b-vdW put its value against pure Hf from 3.28 to 3.52 eV, a spread of 7% of r²SCAN's value.", "in r²SCAN": {"guest's nearest atoms' distances, Å": {"C": [2.29, 2.29, 2.29, 2.29, 2.29, 2.29]}, "guest's Bader charge, e": 1.36, "guest's Bader volume, Å³": 9.5, "guest's moment, μB": 2.42, "relaxation volume, Å³": -5.1, "those distances in the perfect crystal, Å": {"C": [2.32, 2.32, 2.32, 2.32, 2.32, 2.32]}, "guest's distance from the site, Å": 0.0, "largest move of a host atom, Å": 0.03, "strain energy of the fixed cell, eV": 0.01, "atoms around the guest (x y z from it, Å)": "C 0.00 0.00 -2.29; C -2.29 0.00 0.00; C 0.00 2.29 0.00; C 0.00 -2.29 0.00; C 2.29 0.00 0.00; C 0.00 0.00 2.29; Hf 0.00 2.30 -2.30; Hf 2.30 2.30 0.00; Hf 2.30 0.00 -2.30; Hf -2.30 0.00 -2.30; Hf 0.00 -2.30 -2.30; Hf -2.30 2.30 0.00; Hf 0.00 2.30 2.30; Hf 2.30 -2.30 0.00; Hf 2.30 0.00 2.30; Hf -2.30 -2.30 0.00; Hf -2.30 0.00 2.30; Hf 0.00 -2.30 2.30"}}, "added, as an interstitial": {"solution energy, eV": {"r²SCAN": 7.11, "PBEsol": 7.02, "RPBE": 6.69, "optB86b-vdW": 6.95}, "agreement": "r²SCAN, PBEsol, RPBE and optB86b-vdW put it from 6.69 to 7.11 eV, a spread of 6% of r²SCAN's value.", "in r²SCAN": {"form": "The guest lies off the sites, 2.0 Å from the nearest.", "guest's nearest atoms' distances, Å": {"C": [1.89, 1.89, 1.89, 1.9], "Hf": [2.39, 2.39, 2.39, 2.39]}, "guest's Bader charge, e": 0.9, "guest's Bader volume, Å³": 7.6, "guest's moment, μB": 0.0, "relaxation volume, Å³": 19.9, "atoms around the guest (x y z from it, Å)": "C -1.10 1.09 1.09; C 1.09 1.09 -1.10; C 1.09 -1.10 1.09; C -1.10 -1.10 -1.10; Hf -1.39 1.36 -1.39; Hf 1.36 -1.39 -1.39; Hf -1.39 -1.39 1.36; Hf 1.38 1.38 1.38", "strain energy of the fixed cell, eV": 0.19}}}, "compared": {"Hf-rich (where C vacancies cost nothing)": {"lowest of these sites": {"r²SCAN": "Hf site", "PBEsol": "Hf site", "RPBE": "Hf site", "optB86b-vdW": "Hf site"}, "each route's highest saddle over the guest on its lowest site, eV": {"as an interstitial": {"r²SCAN": 5.99, "PBEsol": 5.57, "RPBE": 5.6, "optB86b-vdW": 5.43}, "by Hf vacancies": {"r²SCAN": 12.39, "PBEsol": 11.98, "RPBE": 11.12, "optB86b-vdW": 12.12}}, "lowest of these routes": {"r²SCAN": "as an interstitial", "PBEsol": "as an interstitial", "RPBE": "as an interstitial", "optB86b-vdW": "as an interstitial"}}, "C-rich": {"lowest of these sites": {"r²SCAN": "Hf site", "PBEsol": "Hf site", "RPBE": "Hf site", "optB86b-vdW": "Hf site"}, "each route's highest saddle over the guest on its lowest site, eV": {"as an interstitial": {"r²SCAN": 7.43, "PBEsol": 6.78, "RPBE": 6.72, "optB86b-vdW": 6.85}, "by Hf vacancies": {"r²SCAN": 10.95, "PBEsol": 10.77, "RPBE": 10.0, "optB86b-vdW": 10.7}}, "lowest of these routes": {"r²SCAN": "as an interstitial", "PBEsol": "as an interstitial", "RPBE": "as an interstitial", "optB86b-vdW": "as an interstitial"}}}, "notes_on_the_results": {"doubts": ["The route by Hf vacancies has doubts, which its own record lists."]}, "run_times": ["r²SCAN relaxation of the perfect supercell, in our DFT code (128 atoms): 133 s on 16 vCPUs (AMD EPYC).", "r²SCAN single points at the full cutoff, on the fine mesh with a search for lower electronic states, and on the coarse mesh, in our DFT code (128 atoms): 768 s on 32 vCPUs (AMD EPYC).", "single points in PBEsol, RPBE, optB86b-vdW, in our DFT code (128 atoms): 260 s on 8 vCPUs (AMD EPYC).", "relaxations of a reference crystal or molecule in each functional, in our DFT code, 8 runs (2 to 8 atoms): 5 to 24 s each on 8 vCPUs (AMD EPYC).", "a search for single sites' forms with the learned potential PET-OMat-S 1.0, which only proposes structures (128 atoms): 114 s on 4 vCPUs (AMD EPYC).", "r²SCAN relaxations of one site, in our DFT code (128 atoms): 771 s on 8 vCPUs (AMD EPYC 9755).", "r²SCAN single points at the full cutoff, on the fine mesh with a search for lower electronic states, and on the coarse mesh, in our DFT code, 3 runs (128 to 129 atoms): 46 to 76 s each on one H100.", "single points in PBEsol, RPBE, optB86b-vdW, in our DFT code, 2 runs (128 to 129 atoms): 20 to 37 s each on one H100.", "a search for forms and paths with the learned potential PET-OMat-S 1.0, which only proposes structures (129 atoms): 314 s on 8 vCPUs (Intel Xeon).", "a stretch of the search for the lowest path, which is many r²SCAN relaxations and elastic bands, in our DFT code (129 atoms): 140 s on one H100."]}